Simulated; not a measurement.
{"material": "amorphous SiO₂/largely crystalline HfO₂ with an oxide layer of 50% Ge and 50% Zr", "family": "dipole layers between amorphous silica and largely crystalline hafnia", "design": {"dopant": "Ge", "codopant": "Zr", "share": 50}, "added_cations_1e14_per_cm2": {"Ge": 3.63, "Zr": 3.63}, "method": "Learned potentials made this structure. NEP89 quenched the two films, and PET-MAD relaxed them, and then, with every mass set to 25 u, melted the middle of the stack at 5000 K, held it at 3200 K for 4.5 ps, cooled it to 1400 K in 9 ps and then to 100 K, and relaxed it. r²SCAN at 500 eV (PAW, Γ point, dipole correction) then relaxed it for up to 12 steps, towards 0.12 eV/Å. Atoms tagged 0 stayed where the potentials put them, and those tagged 2 moved as one body. The undoped stacks' and crystalline oxides' values were calculated beforehand in the DFT code, with the same PAW files. A threshold shift is the vacuum step of a blank, which is the same stack with a layer of HfO₂, less this stack's.", "check_against_measurements": "This method missed its check: for six elements, differences between mean shifts were 0.32 V off, where 0.25 was allowed and predicting no change gives 0.44. That supports a large change's direction, and not its size. The other quantities are unchecked. No measured shift was compared for Ge. No measured shift was compared for Zr.", "limits": "There is no silicon channel, gate metal or fixed charge, and the layer was put at the interface by hand. The potentials have no explicit long-range electrostatics. PET-MAD's energies favour large dipoles more than r²SCAN's do, so it probably exaggerates differences between layers. The slab's free faces can set its gap. The melt's height is fixed by an assumed volume for each oxide, which the added thickness mostly repeats.", "note": "This is one small glass. Its step scatters from glass to glass by 0.6 to 1.2 V, depending on the layer, so only the mean of many is a prediction. A state's shares are as the DFT code divides it among the atoms, and another division would give other shares.", "zero_of_the_shifts": "The blank only adds HfO₂ to HfO₂, which should shift nothing, yet its vacuum step lies 0.26 ± 0.05 V from that of the stack with no layer, for an unknown cause. So the zero of these shifts is unsure by about that much, and those from the blank were mostly more negative than the measured ones. This layer's mean shift is negative from the blank and positive from the stack with no layer, so the calculation doesn't show which way it moves a threshold.", "threshold_shift_of_all_cells_V": {"mean": -0.046, "standard_error": 0.062, "cells": 127, "mean_from_the_stack_with_no_layer": 0.218}, "r2SCAN": {"vacuum_step_hafnia_less_silica_eV": -0.912, "slab_gap_eV": 3.873, "highest_filled_state_shares": {"O": 0.95, "Si": 0.0, "Hf": 0.05, "Ge": 0.0, "Zr": 0.0}, "lowest_empty_state_shares": {"O": 0.34, "Si": 0.01, "Hf": 0.03, "Ge": 0.09, "Zr": 0.53}, "threshold_shift_V": -0.47, "largest_force_left_eV_per_angstrom": 7.878, "dopants": {"Ge": {"effective_coordination_number": 4.21, "oxygen_bond_angstrom": 1.776, "share_of_its_oxygens_on_Si": 0.33, "share_of_its_oxygens_on_Hf": 0.47}, "Zr": {"effective_coordination_number": 4.65, "oxygen_bond_angstrom": 2.049, "share_of_its_oxygens_on_Si": 0.25, "share_of_its_oxygens_on_Hf": 0.69}}, "Si_O_Si_bridges": 42, "oxygens_on_one_Si": 12, "O_O_bonds": 0}, "structure_from_the_learned_potentials": {"cell_angstrom": [10.5, 10.5, 29.0], "elements": "O O O O O O O O Si O Si O O O Si O Si O O Si O Si O O Si Si Si O O O Si O O O Si O Si O O O Si O O O O O O O O Si Si Si Si O Si O O O O Si O O Si O Si O Si O O O Si Si Hf O O Hf Hf O O O O Hf O O O O O Hf O Hf O O O O Hf O O Hf O Hf O Hf O O O O O O Hf O O O O Hf Hf Hf O Hf O O Hf O O O Hf O Hf O O O Hf Hf O O Hf O Hf O O O Hf O Hf O O O O Ge Zr O Zr O O Ge O O O O Zr O O Zr O O O O Ge Ge", "tags": "001010101101101100101000000111100101010101101000101000101111001110101011212122221212212111121121211212122211222212112122112122122122112111121211111111111111111111111111", "positions_angstrom": [[5.346, 7.885, 5.443], [6.791, 5.822, 5.844], [8.875, 1.46, 12.615], [0.037, 2.566, 6.659], [6.367, 5.95, 12.897], [3.437, 4.273, 8.078], [6.92, 3.612, 14.152], [1.665, 0.792, 5.69], [3.472, 9.53, 11.127], [9.401, 1.077, 9.996], [1.586, 2.216, 6.453], [7.022, 4.574, 9.563], [10.135, 9.69, 11.76], [2.336, 8.826, 7.189], [7.865, 0.813, 9.458], [2.006, 2.969, 10.191], [7.77, 0.373, 6.291], [4.191, 5.452, 5.819], [5.931, 3.628, 11.665], [1.474, 7.513, 7.665], [6.89, 0.549, 14.573], [8.383, 5.905, 6.113], [7.542, 0.557, 7.887], [5.347, 9.317, 7.639], [9.937, 8.491, 5.903], [5.214, 8.133, 8.754], [2.143, 9.734, 5.828], [2.182, 3.722, 14.577], [7.57, 8.24, 12.098], [4.063, 8.643, 9.849], [9.881, 0.785, 11.543], [5.153, 6.782, 7.838], [8.458, 3.424, 7.978], [4.488, 9.811, 12.366], [2.932, 2.97, 8.893], [2.948, 0.505, 10.599], [5.375, 6.476, 6.241], [9.061, 7.836, 9.877], [8.534, 5.994, 7.738], [2.16, 8.81, 11.767], [9.028, 3.075, 6.48], [1.81, 9.848, 15.689], [9.726, 5.283, 9.845], [8.937, 9.77, 5.992], [0.236, 7.077, 11.655], [9.098, 7.178, 5.366], [3.725, 9.862, 5.387], [1.899, 6.135, 6.886], [7.46, 9.989, 10.265], [8.52, 4.809, 8.848], [7.681, 8.421, 10.5], [2.922, 4.879, 6.647], [5.168, 9.394, 6.01], [10.449, 7.977, 7.357], [8.694, 6.868, 16.073], [0.84, 8.941, 5.124], [6.475, 7.742, 9.68], [7.387, 9.808, 17.252], [4.572, 9.97, 16.034], [3.498, 3.095, 13.903], [6.382, 10.398, 5.578], [2.355, 1.893, 7.839], [0.652, 8.529, 12.289], [4.54, 2.843, 9.549], [6.037, 3.315, 10.074], [8.192, 1.866, 5.783], [2.254, 1.798, 11.309], [2.261, 3.598, 5.855], [1.197, 7.112, 9.239], [8.988, 4.465, 5.628], [10.312, 6.817, 10.107], [5.963, 4.411, 13.051], [3.916, 2.384, 23.451], [4.137, 7.634, 20.591], [2.627, 4.137, 23.821], [4.295, 5.725, 20.154], [1.251, 4.136, 22.351], [0.129, 9.386, 22.055], [7.908, 5.879, 21.861], [7.903, 9.381, 21.86], [2.391, 1.625, 17.672], [3.913, 9.384, 23.452], [5.153, 6.164, 18.359], [5.382, 5.885, 22.053], [5.067, 7.634, 23.872], [3.888, 7.335, 16.23], [2.655, 9.384, 21.869], [5.673, 2.343, 19.537], [3.923, 3.629, 19.591], [9.435, 2.007, 20.126], [0.532, 8.404, 13.894], [7.873, 7.633, 23.813], [1.233, 5.364, 17.095], [9.99, 7.84, 16.353], [1.25, 7.637, 22.353], [7.923, 2.099, 16.219], [2.622, 0.634, 23.823], [5.492, 8.361, 16.706], [0.88, 7.521, 20.179], [3.919, 5.884, 23.449], [2.436, 9.395, 18.648], [6.502, 4.136, 22.346], [6.461, 0.552, 20.267], [10.314, 7.637, 23.876], [5.069, 4.135, 23.874], [2.625, 7.637, 23.825], [2.672, 5.991, 19.021], [1.208, 4.101, 20.248], [9.162, 9.384, 23.444], [2.659, 5.888, 21.868], [0.131, 2.387, 22.055], [5.378, 9.386, 22.056], [10.141, 2.937, 15.802], [9.163, 2.385, 23.445], [7.445, 9.344, 19.414], [8.919, 3.556, 17.487], [5.065, 0.636, 23.876], [2.375, 2.323, 19.553], [7.872, 0.637, 23.809], [10.312, 0.635, 23.873], [0.168, 9.352, 19.492], [7.867, 2.596, 19.078], [7.874, 4.138, 23.822], [6.843, 7.491, 20.149], [6.495, 0.636, 22.344], [7.905, 2.393, 21.861], [3.974, 9.461, 19.941], [0.134, 5.887, 22.06], [10.316, 4.134, 23.875], [1.025, 0.805, 20.269], [1.248, 0.636, 22.351], [9.163, 5.883, 23.447], [5.415, 9.094, 18.608], [9.157, 5.243, 18.853], [6.497, 7.636, 22.343], [3.936, 1.048, 19.948], [0.675, 5.734, 19.196], [9.455, 10.467, 15.163], [4.467, 4.374, 13.65], [2.657, 2.382, 21.869], [7.174, 5.879, 18.889], [5.379, 2.386, 22.056], [8.758, 2.674, 14.143], [9.059, 0.138, 19.864], [9.095, 8.285, 19.051], [7.37, 7.094, 17.036], [0.804, 1.47, 11.883], [6.992, 7.445, 13.507], [0.485, 4.559, 15.166], [6.98, 4.346, 17.358], [5.039, 10.442, 14.222], [4.256, 4.196, 16.417], [3.157, 2.339, 12.514], [0.169, 9.196, 15.438], [6.246, 4.444, 20.178], [10.399, 2.706, 18.582], [9.801, 4.193, 13.591], [9.212, 5.328, 16.176], [5.81, 3.081, 16.187], [4.427, 1.978, 14.686], [8.363, 7.132, 14.513], [3.343, 5.732, 17.132], [6.929, 1.992, 9.955], [5.499, 1.897, 17.675], [5.97, 8.417, 14.547], [0.198, 10.142, 17.645], [7.934, 0.314, 15.986], [1.899, 0.016, 17.324]]}, "structure_after_r2SCAN": {"cell_angstrom": [10.5, 10.5, 29.0], "elements": "O O O O O O O O Si O Si O O O Si O Si O O Si O Si O O Si Si Si O O O Si O O O Si O Si O O O Si O O O O O O O O Si Si Si Si O Si O O O O Si O O Si O Si O Si O O O Si Si Hf O O Hf Hf O O O O Hf O O O O O Hf O Hf O O O O Hf O O Hf O Hf O Hf O O O O O O Hf O O O O Hf Hf Hf O Hf O O Hf O O O Hf O Hf O O O Hf Hf O O Hf O Hf O O O Hf O Hf O O O O Ge Zr O Zr O O Ge O O O O Zr O O Zr O O O O Ge Ge", "tags": "001010101101101100101000000111100101010101101000101000101111001110101011212122221212212111121121211212122211222212112122112122122122112111121211111111111111111111111111", "positions_angstrom": [[5.346, 7.885, 5.443], [6.791, 5.822, 5.844], [8.896, 1.16, 12.55], [0.037, 2.566, 6.659], [6.327, 5.714, 12.869], [3.437, 4.273, 8.078], [7.231, 3.329, 13.957], [1.665, 0.792, 5.69], [3.49, 9.454, 11.139], [9.459, 0.929, 9.931], [1.586, 2.216, 6.453], [7.034, 4.536, 9.582], [10.176, 9.47, 11.694], [2.336, 8.826, 7.189], [7.897, 0.74, 9.456], [2.048, 2.908, 10.22], [7.77, 0.373, 6.291], [4.191, 5.452, 5.819], [5.849, 3.483, 11.613], [1.474, 7.513, 7.665], [6.499, 0.195, 14.858], [8.383, 5.905, 6.113], [7.542, 0.557, 7.887], [5.347, 9.317, 7.639], [9.937, 8.491, 5.903], [5.214, 8.133, 8.754], [2.143, 9.734, 5.828], [2.557, 3.831, 14.96], [7.506, 8.093, 12.08], [4.102, 8.639, 9.848], [9.926, 0.553, 11.466], [5.153, 6.782, 7.838], [8.458, 3.424, 7.978], [4.434, 9.574, 12.475], [2.932, 2.97, 8.893], [3.093, 0.501, 10.724], [5.375, 6.476, 6.241], [9.07, 7.738, 9.882], [8.534, 5.994, 7.738], [2.158, 8.682, 11.615], [9.028, 3.075, 6.48], [2.138, 9.585, 15.091], [9.776, 5.194, 9.788], [8.937, 9.77, 5.992], [0.286, 6.864, 11.588], [9.098, 7.178, 5.366], [3.725, 9.862, 5.387], [1.899, 6.135, 6.886], [7.499, 9.92, 10.284], [8.52, 4.809, 8.848], [7.693, 8.341, 10.494], [2.922, 4.879, 6.647], [5.168, 9.394, 6.01], [10.449, 7.977, 7.357], [8.871, 6.426, 15.863], [0.84, 8.941, 5.124], [6.505, 7.716, 9.619], [7.638, 9.189, 17.031], [4.367, 9.231, 16.423], [3.592, 2.855, 14.106], [6.382, 10.398, 5.578], [2.355, 1.893, 7.839], [0.706, 8.308, 12.21], [4.567, 2.78, 9.467], [6.05, 3.241, 10.031], [8.192, 1.866, 5.783], [2.274, 1.76, 11.366], [2.261, 3.598, 5.855], [1.21, 7.086, 9.216], [8.988, 4.465, 5.628], [10.334, 6.722, 10.056], [6.122, 4.132, 13.044], [4.289, 1.589, 23.177], [4.486, 6.819, 20.391], [3.0, 3.342, 23.547], [4.644, 4.93, 19.855], [1.624, 3.34, 22.078], [0.501, 8.591, 21.781], [8.281, 5.084, 21.587], [8.276, 8.586, 21.586], [2.824, 0.799, 17.468], [4.286, 8.589, 23.178], [5.463, 5.53, 18.081], [5.754, 5.09, 21.78], [5.44, 6.839, 23.598], [4.153, 6.519, 15.972], [3.028, 8.589, 21.595], [6.09, 1.562, 19.279], [4.339, 2.814, 19.41], [9.861, 1.278, 19.8], [0.666, 8.014, 13.763], [8.246, 6.838, 23.539], [1.323, 4.937, 16.986], [10.275, 7.218, 15.971], [1.623, 6.842, 22.079], [8.322, 1.574, 15.848], [2.995, -0.161, 23.549], [5.68, 7.51, 16.729], [1.292, 6.822, 19.917], [4.291, 5.089, 23.175], [2.864, 8.577, 18.349], [6.875, 3.34, 22.072], [6.936, -0.183, 20.008], [10.686, 6.842, 23.602], [5.442, 3.339, 23.6], [2.998, 6.842, 23.551], [2.99, 5.044, 18.748], [1.464, 3.257, 19.989], [9.534, 8.589, 23.17], [3.031, 5.093, 21.594], [0.504, 1.591, 21.781], [5.75, 8.591, 21.782], [10.483, 2.708, 15.466], [9.536, 1.59, 23.171], [7.891, 8.6, 19.164], [9.273, 2.916, 17.239], [5.437, -0.16, 23.602], [2.812, 1.506, 19.305], [8.244, -0.158, 23.535], [10.684, -0.16, 23.599], [0.654, 8.63, 19.035], [8.256, 1.86, 18.797], [8.247, 3.342, 23.548], [7.282, 6.736, 19.898], [6.867, -0.159, 22.07], [8.278, 1.598, 21.587], [4.286, 8.653, 19.774], [0.507, 5.092, 21.786], [10.689, 3.338, 23.601], [1.447, 0.009, 19.975], [1.621, -0.16, 22.077], [9.536, 5.088, 23.173], [5.802, 8.343, 18.52], [9.479, 4.498, 18.628], [6.87, 6.841, 22.069], [4.373, 0.232, 19.71], [0.972, 5.009, 19.063], [9.532, 9.879, 14.944], [4.79, 3.936, 13.924], [3.029, 1.587, 21.595], [7.485, 5.115, 18.647], [5.752, 1.591, 21.782], [9.086, 2.525, 13.936], [9.535, -0.604, 19.492], [9.545, 7.575, 18.659], [7.582, 6.549, 16.891], [0.814, 1.29, 11.825], [6.981, 7.206, 13.447], [0.613, 4.536, 14.992], [7.279, 3.626, 17.127], [4.693, 9.903, 14.435], [4.605, 3.33, 16.543], [2.952, 2.448, 12.656], [0.441, 8.829, 15.334], [6.621, 3.701, 19.9], [10.732, 1.929, 18.194], [10.135, 4.03, 13.312], [9.286, 4.854, 15.942], [6.148, 2.313, 15.946], [4.269, 1.445, 14.658], [8.366, 6.764, 14.362], [3.491, 4.882, 16.806], [6.992, 1.942, 9.954], [5.947, 1.101, 17.409], [5.955, 8.084, 14.594], [0.88, 9.262, 17.121], [8.029, -0.217, 15.762], [2.852, -0.834, 16.799]]}, "run_times": ["melt and quench of 2 cells with the learned potential PET-MAD, 64 runs (168 atoms): 2,109 to 6,136 s each on 4 vCPUs (AMD EPYC, Intel Xeon).", "r²SCAN relaxation, 128 runs (168 atoms): 109 to 1,569 s each on 16 vCPUs (AMD EPYC, Intel Xeon).", "HSE06 single point, 4 runs (168 atoms): 424 to 1,477 s each on 16 vCPUs (AMD EPYC, Intel Xeon)."]}